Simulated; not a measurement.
{"formula": "Cr3Ge", "space_group": "Pm-3n", "property": "pair of antisites", "of": {"defect": "Cr and Ge on each other's sites", "charge": 0}, "method": {"name": "r²SCAN supercell, relaxed in a fixed cell", "program": "dft", "known_error": "It wasn't checked against measurement; in seven tests a larger cell changed it by up to 0.34 eV, and may change it by more where the two atoms aren't neighbours or leave their sites."}, "notes": ["Those differ slightly, which adds to the error of any difference between the runs, and can by itself fail a check.", "Two nearby atoms of unlike elements, from among Cr and Ge, were exchanged in an antiferromagnetic supercell of 64 atoms that repeats every 9.4 Å, and all atoms were relaxed in the fixed cell.", "The remaining notes are on the crystal's structure and ground state.", "r²SCAN puts the magnetic metals Cr, Fe and Co too low in energy beside many of their compounds, so one that has been made can seem unstable, most of all where that element is among its competing phases.", "r²SCAN can give a metal moments that are too large, or that the real one lacks, and can choose the wrong order."], "caution": "The crystal's structure or ground state is in some doubt; see the notes after the results.", "values": {"energy_to_exchange_two_nearby_atoms_eV": 2.03}, "structure": {"cell": {"a": 4.676}, "sites": [["Cr", "6c", 0.25, 0, 0.5], ["Ge", "2a", 0, 0, 0]], "relaxed_in": "r²SCAN", "starting_structure": "a calculated one from the Materials Project"}, "ground_state": {"method": "r²SCAN", "program": "dft", "energy_above_hull_meV_per_atom": 37, "magnetic_order": "antiferromagnetic"}, "notes_on_the_results": {"notes": ["The cheapest pair is Cr–Ge (2.60 Å), whose exchange takes 2.03 eV.", "The mean distance to the atoms that were nearest to each site goes from 2.47 to 2.50 Å with Ge on Cr's site (3 Cr and 1 Ge, which end at 2.38 to 2.74 Å) and from 2.61 to 2.60 Å with Cr on Ge's site (1 Ge and 11 Cr, which end at 2.50 to 2.66 Å).", "The exchanged atoms' moments: Cr −2.2 μB, against −2.0 on its own site. Each is counted in a sphere whose size follows the atom's shortest bond, so part of a change can come from that. It has a net moment of 0.42 μB.", "A learned potential (PET-OMat) gave DFT its first guesses, and found no other low minimum by pushing the atoms around this pair, leaving aside any in which it goes back. Also relaxed: Cr–Ge (2.63 Å), 0.01 eV higher.", "The remaining notes are on the crystal's structure and ground state.", "In its magnetic order, a distortion strains the crystal by up to 0.8% and shifts atoms by up to 0.01 Å, which is averaged out in the structure that is given."]}, "run_times": {"this_property": ["The learned potential PET-OMat, relaxations of a supercell with an antisite pair (64 atoms, 2 defect positions): 27 s on 16 vCPUs (AMD EPYC).", "r²SCAN relaxation in a fixed cell, 3 runs (64 atoms, 3×3×3 k-mesh, spin-polarised): from 4.8 min to 5.8 min (both of those: 6 steps) on 16 vCPUs (AMD EPYC), summing to 15 min.", "r²SCAN single point, with its SCF unconverged, 2 runs (64 atoms, 3×3×3 k-mesh, spin-polarised): 37 to 53 min each on 16 vCPUs (AMD EPYC).", "r²SCAN single point, 2 runs (64 atoms, 3×3×3 k-mesh, spin-polarised): 40 to 80 min each on 32 vCPUs.", "r²SCAN single point (8 atoms, 1,568 k-points, spin-polarised): 25 s on 16 vCPUs (AMD EPYC).", "r²SCAN single point (8 atoms, 6×6×6 k-mesh, spin-polarised): 12 s on 4 vCPUs (AMD EPYC).", "r²SCAN single point, 2 runs (64 atoms, 196 k-points, spin-polarised): 6.8 to 7.4 min each on 32 vCPUs (AMD EPYC).", "Together these used 100 vCPU-hours.", "Its runs, timed or not, include those on the perfect crystal."]}}